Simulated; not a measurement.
{"formula": "Ti2VZnC", "space_group": "P4/mmm", "property": "relaxed structure and formation energy", "method": {"name": "r²SCAN", "program": "dft", "known_error": "On magnetic metals in our tests, it missed measured formation enthalpies by 0.08 eV per atom and volumes by 2% on average. Its competing phases and elements may have used any of our builds. Put on one zero, their energies agreed within 0.13 meV per atom in nine of ten, but about one magnetic run in fifty ended in another state."}, "notes": ["A learned potential took the relaxation's first steps, and DFT finished it. No distortion of lower symmetry was looked for, except any that an order of spins or orbitals brings, so the crystal may be unstable against one.", "The hull is built from a list of measured and predicted phases of these elements, in the same method. Most of those were relaxed by a learned potential and then loosely by DFT, which in a few left the potential's cell as it was.", "In our tests the cohesive energies of 22 transition metals missed by 0.4 eV per atom on average, and a compound carries its elements' errors in proportion.", "The states at the Fermi level are averaged over about 0.1 eV.", "Our list of phases has no other structure of this formula, so none was compared.", "r²SCAN can give a metal moments that are too large, or that the real one lacks, and can choose the wrong order."], "caution": "Some of these results are doubtful; see the notes after them.", "structure": {"cell": {"a": 4.157, "c": 3.975}, "sites": [["Ti", "2e", 0, 0.5, 0.5], ["V", "1a", 0, 0, 0], ["Zn", "1c", 0.5, 0.5, 0], ["C", "1b", 0, 0, 0.5]], "relaxed_in": "r²SCAN", "before_relaxation": {"source": "a calculated one from the Alexandria database", "space_group": "P4/mmm", "cell": {"a": 4.179, "c": 3.96}, "sites": [["Ti", "2e", 0, 0.5, 0.5], ["V", "1a", 0, 0, 0], ["Zn", "1c", 0.5, 0.5, 0], ["C", "1b", 0, 0, 0.5]]}}, "values": {"formation_energy_eV_per_atom": -0.479, "energy_above_hull_meV_per_atom": 65, "cohesive_energy_eV_per_atom": 5.1, "band_gap_eV": 0.0, "states_at_fermi_level_per_eV_per_atom": 0.59, "unenhanced_sommerfeld_coefficient_mJ_per_K2_per_mol_of_atoms": 1.39, "density_g_per_cm3": 5.42, "volume_Å3_per_atom": 13.74, "magnetic_order": "antiferromagnetic", "kind_of_order_is_decided_in_this_method": true, "net_moment_μB_per_formula_unit": 0.0, "dimensions_of_bonding": 3, "is_polar": false, "nearest_neighbours_Å": {"V–C": 1.99, "Ti–C": 2.08, "Ti–Zn": 2.88}, "neighbours": {"Ti": "2 C at 2.08 Å (180° apart), 4 V at 2.88 Å, 4 Zn at 2.88 Å and 4 Ti at 2.94 Å", "V": "2 C at 1.99 Å (180° apart), 8 Ti at 2.88 Å and 4 Zn at 2.94 Å", "Zn": "8 Ti at 2.88 Å and 4 V at 2.94 Å [cuboctahedron]", "C": "2 V at 1.99 Å and 4 Ti at 2.08 Å [CV₂Ti₄ octahedron]"}, "shortest_distances_of_other_pairs_Å": {"V–V": 3.98, "Zn–Zn": 3.98}, "lowest_mixture_of_other_formulas": [{"formula": "Ti3Zn3C", "space_group": "Fd-3m", "share_of_atoms": 0.467, "formation_energy_eV_per_atom": -0.521, "structure_is_from": "the Materials Project"}, {"formula": "Ti3C2", "space_group": "Fddd", "share_of_atoms": 0.333, "formation_energy_eV_per_atom": -0.903, "structure_is_from": "Alexandria"}, {"formula": "V", "share_of_atoms": 0.2}], "energy_above_that_mixture_meV_per_atom": 65}, "notes_on_the_results": {"notes": ["The formation energy is relative to ω-Ti (lower in r²SCAN than its usual form), bcc V, hcp Zn and graphite.", "In its magnetic order, a distortion shifts atoms by up to 0.01 Å, which is averaged out in the structure that is given."]}, "run_times": {"relaxation_and_ground_state": ["The learned potential PET-OMat, first guess at the structure, which DFT may not use (5 atoms): 8 s on 4 vCPUs (Intel Xeon).", "r²SCAN single point, 11 runs: from 5 s (5 atoms, 432 k-points, light settings) to 20 s (5 atoms, 1,296 k-points, spin-polarised) on 4 vCPUs (AMD EPYC), summing to 2.1 min.", "r²SCAN single point, 4 runs (spin-polarised): from 11 s (20 atoms, 180 k-points, light settings) to 49 s (20 atoms, 512 k-points) on 16 vCPUs (AMD EPYC), summing to 95 s.", "r²SCAN relaxation (5 atoms, 588 k-points, spin-polarised, 5 steps): 16 s on 4 vCPUs (AMD EPYC).", "r²SCAN relaxation, 2 runs (spin-polarised): 14 s (10 atoms, 300 k-points, 5 steps) and 41 s (20 atoms, 168 k-points, 6 steps) on 16 vCPUs (AMD EPYC).", "r²SCAN single point with band energies (20 atoms, 512 k-points, bands at 160 k-points, spin-polarised): 83 s on 16 vCPUs (AMD EPYC).", "Together these used 72 vCPU-minutes."]}}